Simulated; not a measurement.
{"formula": "NaCuF5", "space_group": "C2/c", "property": "a calculation that gave no result", "of": {"calculation": "magnetocrystalline anisotropy", "settings": {"functional": "r2SCAN", "self-consistent": false}}, "method": {"name": "magnetocrystalline anisotropy, for the crystal as relaxed in r²SCAN", "program": "dft"}, "notes": ["The remaining notes are on the crystal's structure and ground state.", "r²SCAN can choose the wrong magnetic order, or give one to a crystal that really has none."], "caution": "The crystal's structure or ground state is in some doubt; see the notes after the results.", "structure": {"cell": {"a": 8.756, "b": 6.063, "c": 7.594, "beta": 115.1}, "sites": [["Na", "4e", 0, 0.4663, 0.25], ["Cu", "4a", 0, 0, 0], ["F", "4e", 0, 0.0501, 0.25], ["F", "8f", 0.0456, 0.284, -0.0031], ["F", "8f", 0.2154, 0.0625, 0.6136]], "relaxed_in": "r²SCAN", "starting_structure": "a calculated one from the Alexandria database"}, "ground_state": {"method": "r²SCAN", "program": "dft", "energy_above_hull_meV_per_atom": 30, "magnetic_order": "antiferromagnetic"}, "notes_on_the_results": {"notes": ["The anisotropy is not settled, since second variation couldn't be solved, and self-consistent runs alone aren't made for an order of so low a symmetry. The finest k-mesh has 63 points, with a smearing of 0.05 eV.", "The remaining notes are on the crystal's structure and ground state.", "Without a U, the gap in r²SCAN of a compound with moments on an open d shell can be several times too narrow."]}, "run_times": {"this_calculation": ["r²SCAN single point with force-theorem magnetic anisotropy, stopped by an error (14 atoms, 63 k-points, spin-polarised): 37 s on 16 vCPUs (Intel Xeon).", "r²SCAN single point (14 atoms, 63 k-points, spin-polarised): 32 s on 16 vCPUs (Intel Xeon).", "pymatgen, Ewald sums of magnetic dipoles: 2 s on 4 vCPUs (AMD EPYC).", "Together these used 19 vCPU-minutes."]}}